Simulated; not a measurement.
{"series": "XPS shifts: pairs of H in oxygen vacancies in amorphous In–Ga–Zn oxide (In:Ga:Zn = 5:1:3)", "what_changes": "the site", "about": "These values are gathered from the members' own records, and the series may have further members that aren't given here. A pair of members is compared in the methods that have both. The methods disagree on it if two put it in opposite orders, each by more than any stated margin, and it's otherwise too close to tell if one is within that margin. Signs are counted likewise. A percentage is null where the mean size is within the margin. Agreement between methods doesn't show that they're right.", "quantities": [{"quantity": "the change from the perfect film in the mean initial-state shift of the O within 4 Å of the defect at charge 0, in eV", "methods_and_checks": ["Plane-wave PAW DFT in VASP 6.6.1, with the potentials In_d, Ga_d_GW, Zn, O and H, at 450 eV, in a periodic amorphous cell of about 72 metal atoms, made self-consistent at the one k-point (¼, ¼, ¼). Each run begins with a rough one in PBEsol, which in a charged cell gives a BRMIX warning, as it starts from neutral atoms. Every run is a single point at a structure that r²SCAN relaxed in our DFT code, in a cell that a learned potential had quenched. A defect's structure is a minimum from a search about one site. It needn't be the lowest there, nor its charge the stable one. The cell has one defect for about 100 O, and a uniform background cancels any charge. Its O are matched to the perfect film's by the least movement, which also names any vacant site, and a distance from the defect is from the nearest of that site and its H. r²SCAN and LAK are meta-GGAs, and HSE06 is a screened hybrid. A shift is a core electron's binding energy, as XPS sees it, less its element's mean in the perfect cell. An initial-state shift has no hole, and is that of the depth of r²SCAN's 1s level, for the metals too. A shift with the hole comes from the cost in total energy of taking an electron from one atom's O 1s, In 3d, Ga 2p or Zn 2p shell and out of the cell, while the valence electrons relax, without spin, and the atoms and the other core electrons are held. That cost less the 1s level's depth is set against its mean over eight O, or two atoms of that metal, drawn at random from the perfect cell, and the difference is added to the initial-state shift. A defect's cell is aligned with the perfect one on the levels of the half of the atoms that lie furthest from the defect. The atoms described are any hydroxyl's O, the nearest metal to any H on metal and, where electrons are trapped, the nearby metal or pair of metals whose spheres gain most s electrons in r²SCAN. Beside an H, those must also match the metals that hold the electrons in our DFT code. If that leaves no O or no metal, the most changed one is added, which is that within 4 Å whose 1s level the defect moves most, up or down. In, Ga and Zn count as bonded to O within 2.65, 2.35 and 2.5 Å, and to H within 2.45, 2.2 and 2.25, and H to O within 1.3. An initial-state shift can have the wrong sign beside a defect: in our first 450 or so defects, r²SCAN's hole added 0.4 to 1.0 eV at a hydroxyl, and took 0.3 to 1.0 eV from a metal with trapped electrons, 0.2 ± 0.1 from a hydride's metal and 0.1 ± 0.2 from an O beside a vacancy. Beside a charged defect that was alone, with no free carriers, the shifts would be roughly 0.2 eV higher for each positive charge and lower for each negative one, which can be 100% of them, and that isn't added. The few drawn atoms leave the zero of the shifts with a hole unsure by about 0.04 eV, or 8% of a shift of 0.5 eV. In five defects' cells, a cutoff of 600 eV or four k-points moved r²SCAN's shifts by at most 0.01 eV, or 2% of their mean size. Between gases, such shifts were within about 5% of those of PySCF with all electrons, though each metal had only two or three gases. No larger cell was tried, and no second code has repeated a film. Against hydroxyls' measured O 1s shifts in eight crystalline hydroxides and oxyhydroxides, r²SCAN's were 14% (0.16 eV) off on average, mostly too small, which passes our bar of 25%. LAK's and HSE06's were 12% off. In amorphous InGaZnO₄, ZnGa₂O₄ and ZnAl₂O₄, seven separations of O 1s from a metal's line, less the same in that metal's own oxide, were 92% (0.23 eV) off in r²SCAN, which misses that bar, though the sources themselves scatter by 0.1 to 0.3 eV. The shifts of metal–metal bonds in GaSe and InSe had the right sign and were 33% too small, but are too few for a test. No shift at a vacancy or a hydride was checked."], "members": [{"member": "cell 1, site 163", "r²SCAN": -0.12}, {"member": "cell 2, site 94", "note": "Its form leaves a lasting rearrangement of the film.", "r²SCAN": 0.19}, {"member": "cell 3, site 164", "r²SCAN": 0.11}, {"member": "cell 4, site 110", "r²SCAN": -0.06}, {"member": "cell 5, site 83", "r²SCAN": -0.04}, {"member": "cell 6, site 143", "r²SCAN": -0.04}]}, {"quantity": "the change from the perfect film in the number of the cell's O with an initial-state shift of over +0.8 eV at charge 0", "methods_and_checks": ["Plane-wave PAW DFT in VASP 6.6.1, with the potentials In_d, Ga_d_GW, Zn, O and H, at 450 eV, in a periodic amorphous cell of about 72 metal atoms, made self-consistent at the one k-point (¼, ¼, ¼). Each run begins with a rough one in PBEsol, which in a charged cell gives a BRMIX warning, as it starts from neutral atoms. Every run is a single point at a structure that r²SCAN relaxed in our DFT code, in a cell that a learned potential had quenched. A defect's structure is a minimum from a search about one site. It needn't be the lowest there, nor its charge the stable one. The cell has one defect for about 100 O, and a uniform background cancels any charge. Its O are matched to the perfect film's by the least movement, which also names any vacant site, and a distance from the defect is from the nearest of that site and its H. r²SCAN and LAK are meta-GGAs, and HSE06 is a screened hybrid. A shift is a core electron's binding energy, as XPS sees it, less its element's mean in the perfect cell. An initial-state shift has no hole, and is that of the depth of r²SCAN's 1s level, for the metals too. A shift with the hole comes from the cost in total energy of taking an electron from one atom's O 1s, In 3d, Ga 2p or Zn 2p shell and out of the cell, while the valence electrons relax, without spin, and the atoms and the other core electrons are held. That cost less the 1s level's depth is set against its mean over eight O, or two atoms of that metal, drawn at random from the perfect cell, and the difference is added to the initial-state shift. A defect's cell is aligned with the perfect one on the levels of the half of the atoms that lie furthest from the defect. The atoms described are any hydroxyl's O, the nearest metal to any H on metal and, where electrons are trapped, the nearby metal or pair of metals whose spheres gain most s electrons in r²SCAN. Beside an H, those must also match the metals that hold the electrons in our DFT code. If that leaves no O or no metal, the most changed one is added, which is that within 4 Å whose 1s level the defect moves most, up or down. In, Ga and Zn count as bonded to O within 2.65, 2.35 and 2.5 Å, and to H within 2.45, 2.2 and 2.25, and H to O within 1.3. An initial-state shift can have the wrong sign beside a defect: in our first 450 or so defects, r²SCAN's hole added 0.4 to 1.0 eV at a hydroxyl, and took 0.3 to 1.0 eV from a metal with trapped electrons, 0.2 ± 0.1 from a hydride's metal and 0.1 ± 0.2 from an O beside a vacancy. Beside a charged defect that was alone, with no free carriers, the shifts would be roughly 0.2 eV higher for each positive charge and lower for each negative one, which can be 100% of them, and that isn't added. The few drawn atoms leave the zero of the shifts with a hole unsure by about 0.04 eV, or 8% of a shift of 0.5 eV. In five defects' cells, a cutoff of 600 eV or four k-points moved r²SCAN's shifts by at most 0.01 eV, or 2% of their mean size. Between gases, such shifts were within about 5% of those of PySCF with all electrons, though each metal had only two or three gases. No larger cell was tried, and no second code has repeated a film. Against hydroxyls' measured O 1s shifts in eight crystalline hydroxides and oxyhydroxides, r²SCAN's were 14% (0.16 eV) off on average, mostly too small, which passes our bar of 25%. LAK's and HSE06's were 12% off. In amorphous InGaZnO₄, ZnGa₂O₄ and ZnAl₂O₄, seven separations of O 1s from a metal's line, less the same in that metal's own oxide, were 92% (0.23 eV) off in r²SCAN, which misses that bar, though the sources themselves scatter by 0.1 to 0.3 eV. The shifts of metal–metal bonds in GaSe and InSe had the right sign and were 33% too small, but are too few for a test. No shift at a vacancy or a hydride was checked."], "members": [{"member": "cell 1, site 163", "r²SCAN": -2.0}, {"member": "cell 2, site 94", "note": "Its form leaves a lasting rearrangement of the film.", "r²SCAN": 0.0}, {"member": "cell 3, site 164", "r²SCAN": 0.0}, {"member": "cell 4, site 110", "r²SCAN": 0.0}, {"member": "cell 5, site 83", "r²SCAN": 0.0}, {"member": "cell 6, site 143", "r²SCAN": 0.0}]}, {"quantity": "the change from the perfect film in the mean initial-state shift of the O other than a hydroxyl's within 4 Å of the defect at charge +2, in eV", "methods_and_checks": ["Plane-wave PAW DFT in VASP 6.6.1, with the potentials In_d, Ga_d_GW, Zn, O and H, at 450 eV, in a periodic amorphous cell of about 72 metal atoms, made self-consistent at the one k-point (¼, ¼, ¼). Each run begins with a rough one in PBEsol, which in a charged cell gives a BRMIX warning, as it starts from neutral atoms. Every run is a single point at a structure that r²SCAN relaxed in our DFT code, in a cell that a learned potential had quenched. A defect's structure is a minimum from a search about one site. It needn't be the lowest there, nor its charge the stable one. The cell has one defect for about 100 O, and a uniform background cancels any charge. Its O are matched to the perfect film's by the least movement, which also names any vacant site, and a distance from the defect is from the nearest of that site and its H. r²SCAN and LAK are meta-GGAs, and HSE06 is a screened hybrid. A shift is a core electron's binding energy, as XPS sees it, less its element's mean in the perfect cell. An initial-state shift has no hole, and is that of the depth of r²SCAN's 1s level, for the metals too. A shift with the hole comes from the cost in total energy of taking an electron from one atom's O 1s, In 3d, Ga 2p or Zn 2p shell and out of the cell, while the valence electrons relax, without spin, and the atoms and the other core electrons are held. That cost less the 1s level's depth is set against its mean over eight O, or two atoms of that metal, drawn at random from the perfect cell, and the difference is added to the initial-state shift. A defect's cell is aligned with the perfect one on the levels of the half of the atoms that lie furthest from the defect. The atoms described are any hydroxyl's O, the nearest metal to any H on metal and, where electrons are trapped, the nearby metal or pair of metals whose spheres gain most s electrons in r²SCAN. Beside an H, those must also match the metals that hold the electrons in our DFT code. If that leaves no O or no metal, the most changed one is added, which is that within 4 Å whose 1s level the defect moves most, up or down. In, Ga and Zn count as bonded to O within 2.65, 2.35 and 2.5 Å, and to H within 2.45, 2.2 and 2.25, and H to O within 1.3. An initial-state shift can have the wrong sign beside a defect: in our first 450 or so defects, r²SCAN's hole added 0.4 to 1.0 eV at a hydroxyl, and took 0.3 to 1.0 eV from a metal with trapped electrons, 0.2 ± 0.1 from a hydride's metal and 0.1 ± 0.2 from an O beside a vacancy. Beside a charged defect that was alone, with no free carriers, the shifts would be roughly 0.2 eV higher for each positive charge and lower for each negative one, which can be 100% of them, and that isn't added. The few drawn atoms leave the zero of the shifts with a hole unsure by about 0.04 eV, or 8% of a shift of 0.5 eV. In five defects' cells, a cutoff of 600 eV or four k-points moved r²SCAN's shifts by at most 0.01 eV, or 2% of their mean size. Between gases, such shifts were within about 5% of those of PySCF with all electrons, though each metal had only two or three gases. No larger cell was tried, and no second code has repeated a film. Against hydroxyls' measured O 1s shifts in eight crystalline hydroxides and oxyhydroxides, r²SCAN's were 14% (0.16 eV) off on average, mostly too small, which passes our bar of 25%. LAK's and HSE06's were 12% off. In amorphous InGaZnO₄, ZnGa₂O₄ and ZnAl₂O₄, seven separations of O 1s from a metal's line, less the same in that metal's own oxide, were 92% (0.23 eV) off in r²SCAN, which misses that bar, though the sources themselves scatter by 0.1 to 0.3 eV. The shifts of metal–metal bonds in GaSe and InSe had the right sign and were 33% too small, but are too few for a test. No shift at a vacancy or a hydride was checked."], "members": [{"member": "cell 1, site 163", "r²SCAN": 0.08}, {"member": "cell 2, site 94", "r²SCAN": 0.21}, {"member": "cell 3, site 164", "r²SCAN": 0.22}, {"member": "cell 4, site 110", "note": "Its form leaves a lasting rearrangement of the film.", "r²SCAN": 0.08}, {"member": "cell 5, site 83", "r²SCAN": 0.2}, {"member": "cell 6, site 143", "r²SCAN": 0.16}]}, {"quantity": "the change from the perfect film in the number of the cell's O other than a hydroxyl's with an initial-state shift of over +0.8 eV at charge +2", "methods_and_checks": ["Plane-wave PAW DFT in VASP 6.6.1, with the potentials In_d, Ga_d_GW, Zn, O and H, at 450 eV, in a periodic amorphous cell of about 72 metal atoms, made self-consistent at the one k-point (¼, ¼, ¼). Each run begins with a rough one in PBEsol, which in a charged cell gives a BRMIX warning, as it starts from neutral atoms. Every run is a single point at a structure that r²SCAN relaxed in our DFT code, in a cell that a learned potential had quenched. A defect's structure is a minimum from a search about one site. It needn't be the lowest there, nor its charge the stable one. The cell has one defect for about 100 O, and a uniform background cancels any charge. Its O are matched to the perfect film's by the least movement, which also names any vacant site, and a distance from the defect is from the nearest of that site and its H. r²SCAN and LAK are meta-GGAs, and HSE06 is a screened hybrid. A shift is a core electron's binding energy, as XPS sees it, less its element's mean in the perfect cell. An initial-state shift has no hole, and is that of the depth of r²SCAN's 1s level, for the metals too. A shift with the hole comes from the cost in total energy of taking an electron from one atom's O 1s, In 3d, Ga 2p or Zn 2p shell and out of the cell, while the valence electrons relax, without spin, and the atoms and the other core electrons are held. That cost less the 1s level's depth is set against its mean over eight O, or two atoms of that metal, drawn at random from the perfect cell, and the difference is added to the initial-state shift. A defect's cell is aligned with the perfect one on the levels of the half of the atoms that lie furthest from the defect. The atoms described are any hydroxyl's O, the nearest metal to any H on metal and, where electrons are trapped, the nearby metal or pair of metals whose spheres gain most s electrons in r²SCAN. Beside an H, those must also match the metals that hold the electrons in our DFT code. If that leaves no O or no metal, the most changed one is added, which is that within 4 Å whose 1s level the defect moves most, up or down. In, Ga and Zn count as bonded to O within 2.65, 2.35 and 2.5 Å, and to H within 2.45, 2.2 and 2.25, and H to O within 1.3. An initial-state shift can have the wrong sign beside a defect: in our first 450 or so defects, r²SCAN's hole added 0.4 to 1.0 eV at a hydroxyl, and took 0.3 to 1.0 eV from a metal with trapped electrons, 0.2 ± 0.1 from a hydride's metal and 0.1 ± 0.2 from an O beside a vacancy. Beside a charged defect that was alone, with no free carriers, the shifts would be roughly 0.2 eV higher for each positive charge and lower for each negative one, which can be 100% of them, and that isn't added. The few drawn atoms leave the zero of the shifts with a hole unsure by about 0.04 eV, or 8% of a shift of 0.5 eV. In five defects' cells, a cutoff of 600 eV or four k-points moved r²SCAN's shifts by at most 0.01 eV, or 2% of their mean size. Between gases, such shifts were within about 5% of those of PySCF with all electrons, though each metal had only two or three gases. No larger cell was tried, and no second code has repeated a film. Against hydroxyls' measured O 1s shifts in eight crystalline hydroxides and oxyhydroxides, r²SCAN's were 14% (0.16 eV) off on average, mostly too small, which passes our bar of 25%. LAK's and HSE06's were 12% off. In amorphous InGaZnO₄, ZnGa₂O₄ and ZnAl₂O₄, seven separations of O 1s from a metal's line, less the same in that metal's own oxide, were 92% (0.23 eV) off in r²SCAN, which misses that bar, though the sources themselves scatter by 0.1 to 0.3 eV. The shifts of metal–metal bonds in GaSe and InSe had the right sign and were 33% too small, but are too few for a test. No shift at a vacancy or a hydride was checked."], "members": [{"member": "cell 1, site 163", "r²SCAN": 0.0}, {"member": "cell 2, site 94", "r²SCAN": 0.0}, {"member": "cell 3, site 164", "r²SCAN": 0.0}, {"member": "cell 4, site 110", "note": "Its form leaves a lasting rearrangement of the film.", "r²SCAN": 0.0}, {"member": "cell 5, site 83", "r²SCAN": 1.0}, {"member": "cell 6, site 143", "r²SCAN": 0.0}]}, {"quantity": "the In 3d shift of the nearest metal to an H on metal at charge 0, with the hole, in eV", "methods_and_checks": ["Plane-wave PAW DFT in VASP 6.6.1, with the potentials In_d, Ga_d_GW, Zn, O and H, at 450 eV, in a periodic amorphous cell of about 72 metal atoms, made self-consistent at the one k-point (¼, ¼, ¼). Each run begins with a rough one in PBEsol, which in a charged cell gives a BRMIX warning, as it starts from neutral atoms. Every run is a single point at a structure that r²SCAN relaxed in our DFT code, in a cell that a learned potential had quenched. A defect's structure is a minimum from a search about one site. It needn't be the lowest there, nor its charge the stable one. The cell has one defect for about 100 O, and a uniform background cancels any charge. Its O are matched to the perfect film's by the least movement, which also names any vacant site, and a distance from the defect is from the nearest of that site and its H. r²SCAN and LAK are meta-GGAs, and HSE06 is a screened hybrid. A shift is a core electron's binding energy, as XPS sees it, less its element's mean in the perfect cell. An initial-state shift has no hole, and is that of the depth of r²SCAN's 1s level, for the metals too. A shift with the hole comes from the cost in total energy of taking an electron from one atom's O 1s, In 3d, Ga 2p or Zn 2p shell and out of the cell, while the valence electrons relax, without spin, and the atoms and the other core electrons are held. That cost less the 1s level's depth is set against its mean over eight O, or two atoms of that metal, drawn at random from the perfect cell, and the difference is added to the initial-state shift. A defect's cell is aligned with the perfect one on the levels of the half of the atoms that lie furthest from the defect. The atoms described are any hydroxyl's O, the nearest metal to any H on metal and, where electrons are trapped, the nearby metal or pair of metals whose spheres gain most s electrons in r²SCAN. Beside an H, those must also match the metals that hold the electrons in our DFT code. If that leaves no O or no metal, the most changed one is added, which is that within 4 Å whose 1s level the defect moves most, up or down. In, Ga and Zn count as bonded to O within 2.65, 2.35 and 2.5 Å, and to H within 2.45, 2.2 and 2.25, and H to O within 1.3. An initial-state shift can have the wrong sign beside a defect: in our first 450 or so defects, r²SCAN's hole added 0.4 to 1.0 eV at a hydroxyl, and took 0.3 to 1.0 eV from a metal with trapped electrons, 0.2 ± 0.1 from a hydride's metal and 0.1 ± 0.2 from an O beside a vacancy. Beside a charged defect that was alone, with no free carriers, the shifts would be roughly 0.2 eV higher for each positive charge and lower for each negative one, which can be 100% of them, and that isn't added. The few drawn atoms leave the zero of the shifts with a hole unsure by about 0.04 eV, or 8% of a shift of 0.5 eV. In five defects' cells, a cutoff of 600 eV or four k-points moved r²SCAN's shifts by at most 0.01 eV, or 2% of their mean size. Between gases, such shifts were within about 5% of those of PySCF with all electrons, though each metal had only two or three gases. No larger cell was tried, and no second code has repeated a film. Against hydroxyls' measured O 1s shifts in eight crystalline hydroxides and oxyhydroxides, r²SCAN's were 14% (0.16 eV) off on average, mostly too small, which passes our bar of 25%. LAK's and HSE06's were 12% off. In amorphous InGaZnO₄, ZnGa₂O₄ and ZnAl₂O₄, seven separations of O 1s from a metal's line, less the same in that metal's own oxide, were 92% (0.23 eV) off in r²SCAN, which misses that bar, though the sources themselves scatter by 0.1 to 0.3 eV. The shifts of metal–metal bonds in GaSe and InSe had the right sign and were 33% too small, but are too few for a test. No shift at a vacancy or a hydride was checked."], "members": [{"member": "cell 1, site 163, In 20 (4 O and 1 H)", "r²SCAN": 0.59, "LAK": 0.62, "HSE06": 0.64}, {"member": "cell 1, site 163, In 24 (5 O and 1 H)", "r²SCAN": 0.06, "LAK": 0.06, "HSE06": 0.06}, {"member": "cell 2, site 94, In 4 (5 O and 1 H)", "note": "Its form leaves a lasting rearrangement of the film.", "r²SCAN": 0.06, "LAK": 0.09, "HSE06": 0.03}, {"member": "cell 3, site 164, In 5 (3 O and 2 H)", "r²SCAN": 0.26, "LAK": 0.28, "HSE06": 0.27}, {"member": "cell 4, site 110, In 3 (5 O and 1 H)", "r²SCAN": -0.57, "LAK": -0.61, "HSE06": -0.64}, {"member": "cell 4, site 110, In 8 (4 O and 1 H)", "r²SCAN": 0.3, "LAK": 0.29, "HSE06": 0.32}, {"member": "cell 5, site 83, In 30 (4 O and 1 H)", "r²SCAN": -0.38, "LAK": -0.43, "HSE06": -0.38}, {"member": "cell 6, site 143, In 39 (4 O and 1 H)", "LAK": -0.16, "HSE06": -0.1}]}, {"quantity": "the In 3d shift of the nearest metal to an H on metal at charge +2, with the hole, in eV", "methods_and_checks": ["Plane-wave PAW DFT in VASP 6.6.1, with the potentials In_d, Ga_d_GW, Zn, O and H, at 450 eV, in a periodic amorphous cell of about 72 metal atoms, made self-consistent at the one k-point (¼, ¼, ¼). Each run begins with a rough one in PBEsol, which in a charged cell gives a BRMIX warning, as it starts from neutral atoms. Every run is a single point at a structure that r²SCAN relaxed in our DFT code, in a cell that a learned potential had quenched. A defect's structure is a minimum from a search about one site. It needn't be the lowest there, nor its charge the stable one. The cell has one defect for about 100 O, and a uniform background cancels any charge. Its O are matched to the perfect film's by the least movement, which also names any vacant site, and a distance from the defect is from the nearest of that site and its H. r²SCAN and LAK are meta-GGAs, and HSE06 is a screened hybrid. A shift is a core electron's binding energy, as XPS sees it, less its element's mean in the perfect cell. An initial-state shift has no hole, and is that of the depth of r²SCAN's 1s level, for the metals too. A shift with the hole comes from the cost in total energy of taking an electron from one atom's O 1s, In 3d, Ga 2p or Zn 2p shell and out of the cell, while the valence electrons relax, without spin, and the atoms and the other core electrons are held. That cost less the 1s level's depth is set against its mean over eight O, or two atoms of that metal, drawn at random from the perfect cell, and the difference is added to the initial-state shift. A defect's cell is aligned with the perfect one on the levels of the half of the atoms that lie furthest from the defect. The atoms described are any hydroxyl's O, the nearest metal to any H on metal and, where electrons are trapped, the nearby metal or pair of metals whose spheres gain most s electrons in r²SCAN. Beside an H, those must also match the metals that hold the electrons in our DFT code. If that leaves no O or no metal, the most changed one is added, which is that within 4 Å whose 1s level the defect moves most, up or down. In, Ga and Zn count as bonded to O within 2.65, 2.35 and 2.5 Å, and to H within 2.45, 2.2 and 2.25, and H to O within 1.3. An initial-state shift can have the wrong sign beside a defect: in our first 450 or so defects, r²SCAN's hole added 0.4 to 1.0 eV at a hydroxyl, and took 0.3 to 1.0 eV from a metal with trapped electrons, 0.2 ± 0.1 from a hydride's metal and 0.1 ± 0.2 from an O beside a vacancy. Beside a charged defect that was alone, with no free carriers, the shifts would be roughly 0.2 eV higher for each positive charge and lower for each negative one, which can be 100% of them, and that isn't added. The few drawn atoms leave the zero of the shifts with a hole unsure by about 0.04 eV, or 8% of a shift of 0.5 eV. In five defects' cells, a cutoff of 600 eV or four k-points moved r²SCAN's shifts by at most 0.01 eV, or 2% of their mean size. Between gases, such shifts were within about 5% of those of PySCF with all electrons, though each metal had only two or three gases. No larger cell was tried, and no second code has repeated a film. Against hydroxyls' measured O 1s shifts in eight crystalline hydroxides and oxyhydroxides, r²SCAN's were 14% (0.16 eV) off on average, mostly too small, which passes our bar of 25%. LAK's and HSE06's were 12% off. In amorphous InGaZnO₄, ZnGa₂O₄ and ZnAl₂O₄, seven separations of O 1s from a metal's line, less the same in that metal's own oxide, were 92% (0.23 eV) off in r²SCAN, which misses that bar, though the sources themselves scatter by 0.1 to 0.3 eV. The shifts of metal–metal bonds in GaSe and InSe had the right sign and were 33% too small, but are too few for a test. No shift at a vacancy or a hydride was checked."], "members": [{"member": "cell 1, site 163, In 20 (5 O and 1 H)", "r²SCAN": 0.72, "LAK": 0.74, "HSE06": 0.77}, {"member": "cell 2, site 94, In 4 (5 O and 1 H)", "r²SCAN": 0.01, "LAK": 0.02, "HSE06": -0.02}, {"member": "cell 4, site 110, In 37 (4 O and 1 H)", "note": "Its form leaves a lasting rearrangement of the film.", "r²SCAN": 0.33, "LAK": 0.32, "HSE06": 0.35}, {"member": "cell 5, site 83, In 30 (4 O and 1 H)", "HSE06": 0.2}, {"member": "cell 6, site 143, In 39 (5 O and 1 H)", "HSE06": 0.18}]}, {"quantity": "the O 1s shift of a hydroxyl's O at charge +2, with the hole, in eV", "methods_and_checks": ["Plane-wave PAW DFT in VASP 6.6.1, with the potentials In_d, Ga_d_GW, Zn, O and H, at 450 eV, in a periodic amorphous cell of about 72 metal atoms, made self-consistent at the one k-point (¼, ¼, ¼). Each run begins with a rough one in PBEsol, which in a charged cell gives a BRMIX warning, as it starts from neutral atoms. Every run is a single point at a structure that r²SCAN relaxed in our DFT code, in a cell that a learned potential had quenched. A defect's structure is a minimum from a search about one site. It needn't be the lowest there, nor its charge the stable one. The cell has one defect for about 100 O, and a uniform background cancels any charge. Its O are matched to the perfect film's by the least movement, which also names any vacant site, and a distance from the defect is from the nearest of that site and its H. r²SCAN and LAK are meta-GGAs, and HSE06 is a screened hybrid. A shift is a core electron's binding energy, as XPS sees it, less its element's mean in the perfect cell. An initial-state shift has no hole, and is that of the depth of r²SCAN's 1s level, for the metals too. A shift with the hole comes from the cost in total energy of taking an electron from one atom's O 1s, In 3d, Ga 2p or Zn 2p shell and out of the cell, while the valence electrons relax, without spin, and the atoms and the other core electrons are held. That cost less the 1s level's depth is set against its mean over eight O, or two atoms of that metal, drawn at random from the perfect cell, and the difference is added to the initial-state shift. A defect's cell is aligned with the perfect one on the levels of the half of the atoms that lie furthest from the defect. The atoms described are any hydroxyl's O, the nearest metal to any H on metal and, where electrons are trapped, the nearby metal or pair of metals whose spheres gain most s electrons in r²SCAN. Beside an H, those must also match the metals that hold the electrons in our DFT code. If that leaves no O or no metal, the most changed one is added, which is that within 4 Å whose 1s level the defect moves most, up or down. In, Ga and Zn count as bonded to O within 2.65, 2.35 and 2.5 Å, and to H within 2.45, 2.2 and 2.25, and H to O within 1.3. An initial-state shift can have the wrong sign beside a defect: in our first 450 or so defects, r²SCAN's hole added 0.4 to 1.0 eV at a hydroxyl, and took 0.3 to 1.0 eV from a metal with trapped electrons, 0.2 ± 0.1 from a hydride's metal and 0.1 ± 0.2 from an O beside a vacancy. Beside a charged defect that was alone, with no free carriers, the shifts would be roughly 0.2 eV higher for each positive charge and lower for each negative one, which can be 100% of them, and that isn't added. The few drawn atoms leave the zero of the shifts with a hole unsure by about 0.04 eV, or 8% of a shift of 0.5 eV. In five defects' cells, a cutoff of 600 eV or four k-points moved r²SCAN's shifts by at most 0.01 eV, or 2% of their mean size. Between gases, such shifts were within about 5% of those of PySCF with all electrons, though each metal had only two or three gases. No larger cell was tried, and no second code has repeated a film. Against hydroxyls' measured O 1s shifts in eight crystalline hydroxides and oxyhydroxides, r²SCAN's were 14% (0.16 eV) off on average, mostly too small, which passes our bar of 25%. LAK's and HSE06's were 12% off. In amorphous InGaZnO₄, ZnGa₂O₄ and ZnAl₂O₄, seven separations of O 1s from a metal's line, less the same in that metal's own oxide, were 92% (0.23 eV) off in r²SCAN, which misses that bar, though the sources themselves scatter by 0.1 to 0.3 eV. The shifts of metal–metal bonds in GaSe and InSe had the right sign and were 33% too small, but are too few for a test. No shift at a vacancy or a hydride was checked."], "members": [{"member": "cell 1, site 163, O 152 (InZn2)", "r²SCAN": 1.46, "LAK": 1.6, "HSE06": 1.47}, {"member": "cell 2, site 94, O 113 (In3)", "r²SCAN": 1.66, "LAK": 1.81, "HSE06": 1.68}, {"member": "cell 3, site 164, O 146 (InZn2)", "r²SCAN": 1.59}, {"member": "cell 4, site 110, O 88 (In3)", "note": "Its form leaves a lasting rearrangement of the film.", "r²SCAN": 0.97, "LAK": 1.1, "HSE06": 0.98}, {"member": "cell 6, site 143, O 83 (In3)", "r²SCAN": 1.1, "LAK": 1.24, "HSE06": 1.12}]}, {"quantity": "the O 1s shift of the most changed O within 4 Å at charge 0, with the hole, in eV", "methods_and_checks": ["Plane-wave PAW DFT in VASP 6.6.1, with the potentials In_d, Ga_d_GW, Zn, O and H, at 450 eV, in a periodic amorphous cell of about 72 metal atoms, made self-consistent at the one k-point (¼, ¼, ¼). Each run begins with a rough one in PBEsol, which in a charged cell gives a BRMIX warning, as it starts from neutral atoms. Every run is a single point at a structure that r²SCAN relaxed in our DFT code, in a cell that a learned potential had quenched. A defect's structure is a minimum from a search about one site. It needn't be the lowest there, nor its charge the stable one. The cell has one defect for about 100 O, and a uniform background cancels any charge. Its O are matched to the perfect film's by the least movement, which also names any vacant site, and a distance from the defect is from the nearest of that site and its H. r²SCAN and LAK are meta-GGAs, and HSE06 is a screened hybrid. A shift is a core electron's binding energy, as XPS sees it, less its element's mean in the perfect cell. An initial-state shift has no hole, and is that of the depth of r²SCAN's 1s level, for the metals too. A shift with the hole comes from the cost in total energy of taking an electron from one atom's O 1s, In 3d, Ga 2p or Zn 2p shell and out of the cell, while the valence electrons relax, without spin, and the atoms and the other core electrons are held. That cost less the 1s level's depth is set against its mean over eight O, or two atoms of that metal, drawn at random from the perfect cell, and the difference is added to the initial-state shift. A defect's cell is aligned with the perfect one on the levels of the half of the atoms that lie furthest from the defect. The atoms described are any hydroxyl's O, the nearest metal to any H on metal and, where electrons are trapped, the nearby metal or pair of metals whose spheres gain most s electrons in r²SCAN. Beside an H, those must also match the metals that hold the electrons in our DFT code. If that leaves no O or no metal, the most changed one is added, which is that within 4 Å whose 1s level the defect moves most, up or down. In, Ga and Zn count as bonded to O within 2.65, 2.35 and 2.5 Å, and to H within 2.45, 2.2 and 2.25, and H to O within 1.3. An initial-state shift can have the wrong sign beside a defect: in our first 450 or so defects, r²SCAN's hole added 0.4 to 1.0 eV at a hydroxyl, and took 0.3 to 1.0 eV from a metal with trapped electrons, 0.2 ± 0.1 from a hydride's metal and 0.1 ± 0.2 from an O beside a vacancy. Beside a charged defect that was alone, with no free carriers, the shifts would be roughly 0.2 eV higher for each positive charge and lower for each negative one, which can be 100% of them, and that isn't added. The few drawn atoms leave the zero of the shifts with a hole unsure by about 0.04 eV, or 8% of a shift of 0.5 eV. In five defects' cells, a cutoff of 600 eV or four k-points moved r²SCAN's shifts by at most 0.01 eV, or 2% of their mean size. Between gases, such shifts were within about 5% of those of PySCF with all electrons, though each metal had only two or three gases. No larger cell was tried, and no second code has repeated a film. Against hydroxyls' measured O 1s shifts in eight crystalline hydroxides and oxyhydroxides, r²SCAN's were 14% (0.16 eV) off on average, mostly too small, which passes our bar of 25%. LAK's and HSE06's were 12% off. In amorphous InGaZnO₄, ZnGa₂O₄ and ZnAl₂O₄, seven separations of O 1s from a metal's line, less the same in that metal's own oxide, were 92% (0.23 eV) off in r²SCAN, which misses that bar, though the sources themselves scatter by 0.1 to 0.3 eV. The shifts of metal–metal bonds in GaSe and InSe had the right sign and were 33% too small, but are too few for a test. No shift at a vacancy or a hydride was checked."], "members": [{"member": "cell 1, site 163, O 84 (In3Zn)", "r²SCAN": -0.09, "LAK": -0.12, "HSE06": -0.09}, {"member": "cell 2, site 94, O 77 (In2Zn2)", "note": "Its form leaves a lasting rearrangement of the film.", "r²SCAN": 0.21, "LAK": 0.19, "HSE06": 0.23}, {"member": "cell 3, site 164, O 132 (In3Zn)", "r²SCAN": 0.38, "LAK": 0.4, "HSE06": 0.42}, {"member": "cell 4, site 110, O 72 (In2Ga)", "r²SCAN": -0.93, "LAK": -0.96, "HSE06": -0.96}, {"r²SCAN": -0.76, "LAK": -0.77, "HSE06": -0.82}, {"member": "cell 6, site 143, O 144 (In3Zn)", "r²SCAN": 0.23, "LAK": 0.26, "HSE06": 0.27}], "agreement": {"margin": 0.05, "all methods": {"on_each_member's_sign": {"agree": 6, "disagree": 0}, "on_each_pair's_order": {"agree": 14, "disagree": 0, "too_close_to_tell": 1}}, "LAK against r²SCAN": {"on_each_member's_sign": {"agree": 6, "disagree": 0}, "on_each_pair's_order": {"agree": 14, "disagree": 0, "too_close_to_tell": 1}, "mean_difference": -0.00667, "mean_absolute_difference_as_percent_of_the_mean_size": 5.4, "mean_absolute_difference_in_changes_between_members_as_percent_of_their_mean_size": 4.7}, "HSE06 against r²SCAN": {"on_each_member's_sign": {"agree": 6, "disagree": 0}, "on_each_pair's_order": {"agree": 14, "disagree": 0, "too_close_to_tell": 1}, "mean_difference": 0.00167, "mean_absolute_difference_as_percent_of_the_mean_size": 7.3, "mean_absolute_difference_in_changes_between_members_as_percent_of_their_mean_size": 7.4}}}, {"quantity": "the Zn 2p shift of the nearest metal to an H on metal at charge 0, with the hole, in eV", "methods_and_checks": ["Plane-wave PAW DFT in VASP 6.6.1, with the potentials In_d, Ga_d_GW, Zn, O and H, at 450 eV, in a periodic amorphous cell of about 72 metal atoms, made self-consistent at the one k-point (¼, ¼, ¼). Each run begins with a rough one in PBEsol, which in a charged cell gives a BRMIX warning, as it starts from neutral atoms. Every run is a single point at a structure that r²SCAN relaxed in our DFT code, in a cell that a learned potential had quenched. A defect's structure is a minimum from a search about one site. It needn't be the lowest there, nor its charge the stable one. The cell has one defect for about 100 O, and a uniform background cancels any charge. Its O are matched to the perfect film's by the least movement, which also names any vacant site, and a distance from the defect is from the nearest of that site and its H. r²SCAN and LAK are meta-GGAs, and HSE06 is a screened hybrid. A shift is a core electron's binding energy, as XPS sees it, less its element's mean in the perfect cell. An initial-state shift has no hole, and is that of the depth of r²SCAN's 1s level, for the metals too. A shift with the hole comes from the cost in total energy of taking an electron from one atom's O 1s, In 3d, Ga 2p or Zn 2p shell and out of the cell, while the valence electrons relax, without spin, and the atoms and the other core electrons are held. That cost less the 1s level's depth is set against its mean over eight O, or two atoms of that metal, drawn at random from the perfect cell, and the difference is added to the initial-state shift. A defect's cell is aligned with the perfect one on the levels of the half of the atoms that lie furthest from the defect. The atoms described are any hydroxyl's O, the nearest metal to any H on metal and, where electrons are trapped, the nearby metal or pair of metals whose spheres gain most s electrons in r²SCAN. Beside an H, those must also match the metals that hold the electrons in our DFT code. If that leaves no O or no metal, the most changed one is added, which is that within 4 Å whose 1s level the defect moves most, up or down. In, Ga and Zn count as bonded to O within 2.65, 2.35 and 2.5 Å, and to H within 2.45, 2.2 and 2.25, and H to O within 1.3. An initial-state shift can have the wrong sign beside a defect: in our first 450 or so defects, r²SCAN's hole added 0.4 to 1.0 eV at a hydroxyl, and took 0.3 to 1.0 eV from a metal with trapped electrons, 0.2 ± 0.1 from a hydride's metal and 0.1 ± 0.2 from an O beside a vacancy. Beside a charged defect that was alone, with no free carriers, the shifts would be roughly 0.2 eV higher for each positive charge and lower for each negative one, which can be 100% of them, and that isn't added. The few drawn atoms leave the zero of the shifts with a hole unsure by about 0.04 eV, or 8% of a shift of 0.5 eV. In five defects' cells, a cutoff of 600 eV or four k-points moved r²SCAN's shifts by at most 0.01 eV, or 2% of their mean size. Between gases, such shifts were within about 5% of those of PySCF with all electrons, though each metal had only two or three gases. No larger cell was tried, and no second code has repeated a film. Against hydroxyls' measured O 1s shifts in eight crystalline hydroxides and oxyhydroxides, r²SCAN's were 14% (0.16 eV) off on average, mostly too small, which passes our bar of 25%. LAK's and HSE06's were 12% off. In amorphous InGaZnO₄, ZnGa₂O₄ and ZnAl₂O₄, seven separations of O 1s from a metal's line, less the same in that metal's own oxide, were 92% (0.23 eV) off in r²SCAN, which misses that bar, though the sources themselves scatter by 0.1 to 0.3 eV. The shifts of metal–metal bonds in GaSe and InSe had the right sign and were 33% too small, but are too few for a test. No shift at a vacancy or a hydride was checked."], "members": [{"member": "cell 2, site 94, Zn 71 (3 O and 1 H)", "note": "Its form leaves a lasting rearrangement of the film.", "r²SCAN": -0.04, "LAK": -0.09, "HSE06": -0.03}, {"member": "cell 6, site 143, Zn 55 (3 O and 1 H)", "r²SCAN": 0.28, "LAK": 0.23, "HSE06": 0.28}], "agreement": {"margin": 0.05, "all methods": {"on_each_member's_sign": {"agree": 1, "disagree": 0, "too_close_to_tell": 1}, "on_each_pair's_order": {"agree": 1, "disagree": 0}}, "LAK against r²SCAN": {"on_each_member's_sign": {"agree": 1, "disagree": 0, "too_close_to_tell": 1}, "on_each_pair's_order": {"agree": 1, "disagree": 0}, "mean_difference": -0.05, "mean_absolute_difference_as_percent_of_the_mean_size": 31.2, "mean_absolute_difference_in_changes_between_members_as_percent_of_their_mean_size": 0.0}, "HSE06 against r²SCAN": {"on_each_member's_sign": {"agree": 1, "disagree": 0, "too_close_to_tell": 1}, "on_each_pair's_order": {"agree": 1, "disagree": 0}, "mean_difference": 0.005, "mean_absolute_difference_as_percent_of_the_mean_size": 3.1, "mean_absolute_difference_in_changes_between_members_as_percent_of_their_mean_size": 3.1}}}, {"quantity": "the Ga 2p shift of the nearest metal to an H on metal at charge 0, with the hole, in eV", "methods_and_checks": ["Plane-wave PAW DFT in VASP 6.6.1, with the potentials In_d, Ga_d_GW, Zn, O and H, at 450 eV, in a periodic amorphous cell of about 72 metal atoms, made self-consistent at the one k-point (¼, ¼, ¼). Each run begins with a rough one in PBEsol, which in a charged cell gives a BRMIX warning, as it starts from neutral atoms. Every run is a single point at a structure that r²SCAN relaxed in our DFT code, in a cell that a learned potential had quenched. A defect's structure is a minimum from a search about one site. It needn't be the lowest there, nor its charge the stable one. The cell has one defect for about 100 O, and a uniform background cancels any charge. Its O are matched to the perfect film's by the least movement, which also names any vacant site, and a distance from the defect is from the nearest of that site and its H. r²SCAN and LAK are meta-GGAs, and HSE06 is a screened hybrid. A shift is a core electron's binding energy, as XPS sees it, less its element's mean in the perfect cell. An initial-state shift has no hole, and is that of the depth of r²SCAN's 1s level, for the metals too. A shift with the hole comes from the cost in total energy of taking an electron from one atom's O 1s, In 3d, Ga 2p or Zn 2p shell and out of the cell, while the valence electrons relax, without spin, and the atoms and the other core electrons are held. That cost less the 1s level's depth is set against its mean over eight O, or two atoms of that metal, drawn at random from the perfect cell, and the difference is added to the initial-state shift. A defect's cell is aligned with the perfect one on the levels of the half of the atoms that lie furthest from the defect. The atoms described are any hydroxyl's O, the nearest metal to any H on metal and, where electrons are trapped, the nearby metal or pair of metals whose spheres gain most s electrons in r²SCAN. Beside an H, those must also match the metals that hold the electrons in our DFT code. If that leaves no O or no metal, the most changed one is added, which is that within 4 Å whose 1s level the defect moves most, up or down. In, Ga and Zn count as bonded to O within 2.65, 2.35 and 2.5 Å, and to H within 2.45, 2.2 and 2.25, and H to O within 1.3. An initial-state shift can have the wrong sign beside a defect: in our first 450 or so defects, r²SCAN's hole added 0.4 to 1.0 eV at a hydroxyl, and took 0.3 to 1.0 eV from a metal with trapped electrons, 0.2 ± 0.1 from a hydride's metal and 0.1 ± 0.2 from an O beside a vacancy. Beside a charged defect that was alone, with no free carriers, the shifts would be roughly 0.2 eV higher for each positive charge and lower for each negative one, which can be 100% of them, and that isn't added. The few drawn atoms leave the zero of the shifts with a hole unsure by about 0.04 eV, or 8% of a shift of 0.5 eV. In five defects' cells, a cutoff of 600 eV or four k-points moved r²SCAN's shifts by at most 0.01 eV, or 2% of their mean size. Between gases, such shifts were within about 5% of those of PySCF with all electrons, though each metal had only two or three gases. No larger cell was tried, and no second code has repeated a film. Against hydroxyls' measured O 1s shifts in eight crystalline hydroxides and oxyhydroxides, r²SCAN's were 14% (0.16 eV) off on average, mostly too small, which passes our bar of 25%. LAK's and HSE06's were 12% off. In amorphous InGaZnO₄, ZnGa₂O₄ and ZnAl₂O₄, seven separations of O 1s from a metal's line, less the same in that metal's own oxide, were 92% (0.23 eV) off in r²SCAN, which misses that bar, though the sources themselves scatter by 0.1 to 0.3 eV. The shifts of metal–metal bonds in GaSe and InSe had the right sign and were 33% too small, but are too few for a test. No shift at a vacancy or a hydride was checked."], "members": [{"member": "cell 3, site 164, Ga 45 (4 O and 1 H)", "LAK": 0.16, "HSE06": 0.14}, {"member": "cell 5, site 83, Ga 47 (4 O and 1 H)", "r²SCAN": -0.31, "LAK": -0.29, "HSE06": -0.32}]}]}